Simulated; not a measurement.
{"material": "amorphous SiO₂/largely crystalline HfO₂ with an oxide layer of 75% W and 25% Nb", "family": "dipole layers between amorphous silica and largely crystalline hafnia", "design": {"dopant": "W", "codopant": "Nb", "share": 25}, "added_cations_1e14_per_cm2": {"Nb": 1.81, "W": 5.44}, "method": "Learned potentials made this structure. NEP89 quenched the two films, and PET-MAD relaxed them, and then, with every mass set to 25 u, melted the middle of the stack at 5000 K, held it at 3200 K for 4.5 ps, cooled it to 1400 K in 9 ps and then to 100 K, and relaxed it. r²SCAN at 500 eV (PAW, Γ point, dipole correction) then relaxed it for up to 12 steps, towards 0.12 eV/Å. Atoms tagged 0 stayed where the potentials put them, and those tagged 2 moved as one body. The undoped stacks' and crystalline oxides' values were calculated beforehand in the DFT code, with the same PAW files. A threshold shift is the vacuum step of a blank, which is the same stack with a layer of HfO₂, less this stack's.", "check_against_measurements": "This method missed its check: for six elements, differences between mean shifts were 0.32 V off, where 0.25 was allowed and predicting no change gives 0.44. That supports a large change's direction, and not its size. The other quantities are unchecked. No measured shift was compared for Nb. No measured shift was compared for W.", "limits": "There is no silicon channel, gate metal or fixed charge, and the layer was put at the interface by hand. The potentials have no explicit long-range electrostatics. PET-MAD's energies favour large dipoles more than r²SCAN's do, so it probably exaggerates differences between layers. The slab's free faces can set its gap. The melt's height is fixed by an assumed volume for each oxide, which the added thickness mostly repeats.", "note": "This is one small glass. Its step scatters from glass to glass by 0.6 to 1.2 V, depending on the layer, so only the mean of many is a prediction. A state's shares are as the DFT code divides it among the atoms, and another division would give other shares.", "zero_of_the_shifts": "The blank only adds HfO₂ to HfO₂, which should shift nothing, yet its vacuum step lies 0.26 ± 0.05 V from that of the stack with no layer, for an unknown cause. So the zero of these shifts is unsure by about that much, and those from the blank were mostly more negative than the measured ones. This layer's mean shift is negative from the blank and positive from the stack with no layer, so the calculation doesn't show which way it moves a threshold.", "threshold_shift_of_all_cells_V": {"mean": -0.154, "standard_error": 0.077, "cells": 127, "mean_from_the_stack_with_no_layer": 0.11}, "r2SCAN": {"vacuum_step_hafnia_less_silica_eV": -1.777, "slab_gap_eV": 3.146, "highest_filled_state_shares": {"O": 0.95, "Si": 0.0, "Hf": 0.04, "Nb": 0.0, "W": 0.0}, "lowest_empty_state_shares": {"O": 0.38, "Si": 0.0, "Hf": 0.04, "Nb": 0.0, "W": 0.57}, "threshold_shift_V": 0.606, "largest_force_left_eV_per_angstrom": 0.065, "dopants": {"Nb": {"effective_coordination_number": 4.78, "oxygen_bond_angstrom": 1.932, "share_of_its_oxygens_on_Si": 0.1, "share_of_its_oxygens_on_Hf": 0.3}, "W": {"effective_coordination_number": 4.45, "oxygen_bond_angstrom": 1.827, "share_of_its_oxygens_on_Si": 0.04, "share_of_its_oxygens_on_Hf": 0.5}}, "Si_O_Si_bridges": 47, "oxygens_on_one_Si": 2, "O_O_bonds": 0}, "structure_from_the_learned_potentials": {"cell_angstrom": [10.5, 10.5, 30.0], "elements": "O O O O O Si Si O O O O O O O Si O O Si O O O Si Si Si Si O O Si O O O Si O Si O O O O O O O Si O O O Si O Si O O Si Si O O Si O Si O O Si Si O O O Si O Si O O Si O Si Hf Hf Hf Hf Hf O O O O Hf O O Hf O Hf Hf Hf O O O O Hf O Hf O O O O O O O O O O O O O O O Hf Hf O Hf O Hf O O O Hf O Hf O O O O Hf O Hf O Hf Hf Hf O O O O O O O O O Hf Nb O O O W O O O O O O O O W O W O O O W Nb O O W O O O O O W O", "tags": "1110111100111110000111101000101100000110110110000100000100101100011000012121212121222121221112221112222122112112122122121111221111112122122122111111111111111111111111111111111", "positions_angstrom": [[3.18, 8.562, 12.349], [2.391, 7.506, 10.08], [1.992, 4.551, 9.848], [6.349, 4.383, 5.506], [6.906, 9.099, 8.816], [3.183, 7.19, 11.462], [1.879, 4.438, 11.481], [4.744, 6.941, 11.175], [3.03, 7.819, 5.858], [0.044, 4.913, 8.237], [0.027, 0.443, 9.419], [9.2, 2.813, 9.469], [8.09, 0.349, 10.275], [6.703, 5.343, 11.347], [2.823, 10.104, 11.908], [4.617, 9.996, 6.027], [5.6, 1.878, 5.512], [1.66, 4.864, 8.293], [2.139, 3.711, 7.261], [2.453, 5.862, 12.072], [7.174, 8.117, 11.15], [6.743, 3.725, 11.203], [2.462, 8.854, 9.18], [7.954, 4.515, 5.77], [6.279, 6.772, 10.745], [3.749, 8.804, 8.207], [10.024, 2.492, 7.192], [2.183, 3.877, 5.64], [6.564, 3.138, 9.674], [4.959, 3.397, 7.586], [8.025, 3.48, 18.171], [9.663, 3.037, 12.376], [3.728, 3.622, 5.21], [8.817, 10.15, 5.906], [9.662, 0.844, 5.175], [1.021, 2.878, 5.044], [1.15, 9.013, 8.205], [5.505, 3.003, 12.004], [6.411, 6.558, 9.137], [2.187, 6.271, 7.698], [0.372, 4.129, 12.1], [4.131, 2.288, 11.471], [5.723, 0.973, 7.985], [9.343, 8.624, 9.725], [2.523, 10.043, 10.301], [6.803, 7.678, 8.057], [1.872, 5.429, 5.231], [10.202, 9.527, 8.689], [5.679, 7.827, 6.888], [3.941, 0.786, 12.077], [5.149, 3.364, 5.958], [10.038, 2.383, 5.564], [9.385, 9.998, 7.408], [8.171, 4.303, 7.386], [5.798, 0.552, 6.403], [4.206, 2.157, 9.846], [9.48, 3.697, 8.134], [8.848, 3.365, 5.024], [10.089, 1.7, 11.577], [4.233, 8.568, 6.693], [7.857, 9.227, 10.123], [8.183, 3.448, 11.868], [7.244, 10.468, 6.023], [8.555, 5.945, 5.254], [9.135, 7.288, 5.973], [2.858, 3.21, 11.9], [5.405, 2.388, 8.777], [8.223, 7.359, 7.332], [0.26, 7.228, 6.151], [1.817, 6.752, 6.186], [8.934, 8.699, 5.172], [9.423, 1.333, 10.158], [0.982, 1.428, 24.54], [5.252, 4.897, 20.913], [3.576, 3.178, 23.455], [0.102, 8.438, 20.773], [8.824, 6.678, 23.432], [3.763, 3.208, 21.291], [2.46, 4.927, 23.159], [3.806, 6.648, 21.29], [7.705, 4.929, 23.147], [2.494, 3.248, 19.559], [4.947, 3.182, 24.928], [7.389, 10.172, 24.965], [6.241, 1.426, 24.551], [9.291, 5.481, 19.121], [3.577, 6.68, 23.452], [1.225, 7.728, 16.955], [8.822, 10.178, 23.431], [2.133, 3.176, 24.976], [9.984, 10.332, 17.932], [9.097, 6.652, 21.355], [1.281, 8.199, 18.995], [6.241, 4.928, 24.548], [10.191, 3.178, 24.907], [0.986, 4.926, 24.542], [8.827, 1.664, 16.396], [9.209, 10.202, 21.214], [8.217, 4.794, 15.925], [4.986, 1.434, 22.969], [4.987, 8.428, 22.968], [7.39, 6.678, 24.962], [2.132, 6.678, 24.968], [4.254, 10.173, 21.359], [7.706, 8.427, 23.144], [10.233, 1.431, 22.95], [6.754, 8.812, 19.927], [1.143, 6.703, 21.041], [10.234, 8.432, 22.952], [8.904, 3.324, 21.131], [9.177, 8.303, 19.381], [6.243, 8.426, 24.546], [5.069, 8.346, 20.895], [7.389, 3.179, 24.964], [0.985, 8.429, 24.539], [3.95, 4.906, 19.357], [3.574, 10.181, 23.451], [4.945, 10.181, 24.923], [6.268, 6.691, 21.161], [2.131, 10.179, 24.972], [2.675, 10.018, 18.843], [1.008, 3.144, 21.054], [4.958, 1.512, 20.825], [3.462, 0.06, 14.893], [10.192, 6.679, 24.906], [4.946, 6.68, 24.928], [1.055, 1.775, 18.853], [2.637, 6.556, 19.479], [6.981, 4.828, 19.845], [7.758, 6.809, 19.792], [10.244, 6.364, 16.796], [10.468, 5.025, 20.792], [8.823, 3.179, 23.432], [0.083, 1.358, 20.771], [2.458, 1.43, 23.157], [10.234, 4.926, 22.954], [1.327, 8.342, 14.964], [2.461, 8.432, 23.158], [4.984, 4.933, 22.969], [1.983, 9.674, 16.99], [10.19, 10.184, 24.905], [7.705, 1.428, 23.153], [1.362, 4.923, 19.303], [8.222, 10.122, 19.284], [1.506, 10.133, 14.851], [3.398, 1.332, 19.56], [5.456, 8.654, 15.772], [7.994, 0.419, 12.845], [7.56, 2.93, 19.809], [9.088, 1.604, 19.344], [1.636, 10.48, 12.974], [1.024, 1.276, 15.968], [6.285, 3.09, 21.305], [7.445, 9.694, 17.425], [5.264, 4.909, 16.687], [6.83, 1.072, 19.995], [8.214, 7.969, 15.303], [7.052, 8.198, 16.523], [1.261, 10.201, 20.576], [10.355, 1.489, 17.3], [5.111, 2.171, 15.994], [2.659, 6.626, 17.436], [3.008, 3.276, 17.502], [9.296, 4.871, 17.241], [5.003, 0.159, 15.895], [10.466, 3.51, 17.189], [6.859, 0.458, 15.15], [8.514, 0.885, 14.394], [4.458, 0.005, 17.597], [3.803, 8.407, 19.331], [7.19, 6.862, 17.747], [5.6, 2.832, 18.855], [9.902, 10.274, 14.68], [4.778, 3.394, 17.29], [9.374, 2.532, 13.921]]}, "structure_after_r2SCAN": {"cell_angstrom": [10.5, 10.5, 30.0], "elements": "O O O O O Si Si O O O O O O O Si O O Si O O O Si Si Si Si O O Si O O O Si O Si O O O O O O O Si O O O Si O Si O O Si Si O O Si O Si O O Si Si O O O Si O Si O O Si O Si Hf Hf Hf Hf Hf O O O O Hf O O Hf O Hf Hf Hf O O O O Hf O Hf O O O O O O O O O O O O O O O Hf Hf O Hf O Hf O O O Hf O Hf O O O O Hf O Hf O Hf Hf Hf O O O O O O O O O Hf Nb O O O W O O O O O O O O W O W O O O W Nb O O W O O O O O W O", "tags": "1110111100111110000111101000101100000110110110000100000100101100011000012121212121222121221112221112222122112112122122121111221111112122122122111111111111111111111111111111111", "positions_angstrom": [[3.264, 8.564, 12.333], [2.43, 7.51, 10.082], [2.024, 4.56, 9.838], [6.349, 4.383, 5.506], [6.928, 9.095, 8.834], [3.228, 7.183, 11.456], [1.916, 4.45, 11.466], [4.781, 6.88, 11.181], [3.03, 7.819, 5.858], [0.044, 4.913, 8.237], [0.016, 0.447, 9.408], [9.19, 2.808, 9.468], [8.109, 0.33, 10.396], [6.797, 5.324, 11.317], [2.915, 10.111, 11.925], [4.617, 9.996, 6.027], [5.6, 1.878, 5.512], [1.66, 4.864, 8.293], [2.139, 3.711, 7.261], [2.49, 5.863, 12.069], [7.191, 8.098, 11.163], [6.776, 3.707, 11.195], [2.463, 8.865, 9.189], [7.954, 4.515, 5.77], [6.315, 6.748, 10.745], [3.749, 8.804, 8.207], [10.024, 2.492, 7.192], [2.183, 3.877, 5.64], [6.587, 3.106, 9.672], [4.959, 3.397, 7.586], [8.476, 3.931, 18.358], [9.725, 3.064, 12.339], [3.728, 3.622, 5.21], [8.817, 10.15, 5.906], [9.662, 0.844, 5.175], [1.021, 2.878, 5.044], [1.15, 9.013, 8.205], [5.513, 3.031, 11.99], [6.413, 6.558, 9.133], [2.187, 6.271, 7.698], [0.395, 4.179, 12.053], [4.152, 2.301, 11.448], [5.723, 0.973, 7.985], [9.355, 8.621, 9.729], [2.5, 10.041, 10.338], [6.803, 7.678, 8.057], [1.872, 5.429, 5.231], [10.202, 9.527, 8.689], [5.679, 7.827, 6.888], [4.061, 0.775, 12.009], [5.149, 3.364, 5.958], [10.038, 2.383, 5.564], [9.385, 9.998, 7.408], [8.171, 4.303, 7.386], [5.798, 0.552, 6.403], [4.2, 2.193, 9.826], [9.48, 3.697, 8.134], [8.848, 3.365, 5.024], [10.164, 1.734, 11.547], [4.233, 8.568, 6.693], [7.875, 9.213, 10.149], [8.194, 3.368, 11.9], [7.244, 10.468, 6.023], [8.555, 5.945, 5.254], [9.135, 7.288, 5.973], [2.863, 3.194, 11.89], [5.41, 2.39, 8.771], [8.223, 7.359, 7.332], [0.26, 7.228, 6.151], [1.817, 6.752, 6.186], [8.934, 8.699, 5.172], [9.429, 1.332, 10.17], [1.487, 1.87, 24.752], [5.73, 5.348, 21.124], [4.082, 3.621, 23.667], [0.571, 8.856, 20.974], [9.33, 7.121, 23.644], [4.249, 3.642, 21.496], [2.966, 5.369, 23.372], [4.302, 7.1, 21.503], [8.21, 5.372, 23.359], [2.982, 3.669, 19.744], [5.453, 3.625, 25.14], [7.895, 10.615, 25.177], [6.747, 1.869, 24.763], [9.778, 5.897, 19.348], [4.083, 7.122, 23.664], [1.71, 8.058, 17.157], [9.328, 10.62, 23.643], [2.639, 3.618, 25.188], [10.471, 10.788, 18.192], [9.588, 7.101, 21.563], [1.722, 8.607, 19.189], [6.747, 5.37, 24.76], [10.697, 3.62, 25.119], [1.492, 5.368, 24.754], [9.322, 1.978, 16.515], [9.689, 10.637, 21.404], [8.751, 5.169, 16.065], [5.492, 1.877, 23.182], [5.492, 8.871, 23.18], [7.896, 7.121, 25.175], [2.638, 7.121, 25.181], [4.771, 10.618, 21.6], [8.212, 8.87, 23.356], [10.739, 1.874, 23.162], [7.212, 9.25, 20.093], [1.63, 7.137, 21.262], [10.74, 8.874, 23.164], [9.371, 3.772, 21.343], [9.639, 8.735, 19.584], [6.749, 8.868, 24.759], [5.545, 8.802, 21.094], [7.895, 3.622, 25.177], [1.491, 8.872, 24.752], [4.424, 5.348, 19.588], [4.08, 10.624, 23.663], [5.451, 10.624, 25.135], [6.751, 7.14, 21.362], [2.637, 10.621, 25.184], [3.054, 10.467, 19.015], [1.482, 3.556, 21.232], [5.432, 1.941, 21.034], [3.876, 0.402, 15.01], [10.698, 7.122, 25.118], [5.451, 7.122, 25.14], [1.561, 2.143, 19.028], [3.123, 6.995, 19.708], [7.454, 5.254, 20.062], [8.242, 7.23, 20.002], [10.711, 6.72, 17.048], [10.959, 5.457, 20.994], [9.328, 3.621, 23.644], [0.567, 1.778, 20.952], [2.964, 1.873, 23.369], [10.74, 5.369, 23.166], [1.893, 8.581, 15.158], [2.966, 8.874, 23.371], [5.49, 5.375, 23.181], [2.373, 10.036, 17.149], [10.695, 10.626, 25.117], [8.211, 1.87, 23.366], [1.854, 5.354, 19.522], [8.696, 10.55, 19.467], [1.916, 10.381, 15.035], [3.88, 1.74, 19.783], [5.842, 9.015, 16.068], [8.66, 0.128, 13.084], [8.041, 3.358, 20.026], [9.538, 2.068, 19.568], [1.887, 10.566, 13.122], [1.519, 1.66, 16.099], [6.768, 3.521, 21.502], [7.95, 10.079, 17.59], [5.786, 5.257, 16.838], [7.291, 1.507, 20.177], [8.572, 8.324, 15.452], [7.481, 8.572, 16.736], [1.738, 10.615, 20.801], [10.846, 1.893, 17.416], [5.624, 2.498, 16.15], [3.182, 7.037, 17.669], [3.526, 3.68, 17.699], [9.737, 5.228, 17.448], [5.376, 0.511, 16.05], [10.952, 3.887, 17.382], [7.266, 0.703, 15.239], [8.948, 0.925, 14.551], [4.779, 0.422, 17.736], [4.225, 8.894, 19.576], [7.681, 7.237, 17.951], [6.078, 3.247, 19.029], [10.401, 10.456, 15.1], [5.291, 3.745, 17.437], [9.567, 2.586, 13.912]]}, "run_times": ["melt and quench of 2 cells with the learned potential PET-MAD, 64 runs (175 atoms): 2,221 to 6,387 s each on 4 vCPUs (AMD EPYC, Intel Xeon).", "r²SCAN relaxation, 128 runs (175 atoms): 112 to 1,471 s each on 16 vCPUs (AMD EPYC, Intel Xeon).", "HSE06 single point, 4 runs (175 atoms): 628 to 1,194 s each on 16 vCPUs (AMD EPYC, Intel Xeon)."]}